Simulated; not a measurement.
{"material": "amorphous As₃₉Si₂₉Te₃₂", "family": "infrared chalcogenide glasses", "design": {"base": "Te", "second": "Si", "second_percent": 29, "third": "As", "third_percent": 39, "fourth": null, "fourth_percent": 0}, "nominal_atomic_percent": {"As": 39.0, "Si": 29.0, "Te": 32.0}, "method": "One cell of this glass, which learned potentials quenched from the melt and DFT then relaxed. One cell's values scatter about the glass's. The melts were cooled under a load, which was chosen to bring six trial glasses near their measured densities. So fast a quench leaves more disorder than a real glass has, and the composition may really crystallise or unmix. VASP then calculated the cells in r²SCAN+rVV10 at one k-point, without spin. A cell counts as relaxed if no force is over 0.15 eV/Å. A learned potential proposes how the ions follow a strain or a field, and directions in which it slides are pinned. That can leave one cell's modulus a fifth too high. The moduli are Voigt's averages, an upper bound. Neighbours are counted within 0.4 Å of the sum of their covalent radii but not across four-membered rings, and their means are over the atoms. The mean bond length averages each kind of bond's median. The formation energy is from the elements' crystals and molecules, whose runs had their own cutoff and k-meshes, with no correction. The electrons' responses are plain r²SCAN's. The spectrum is of independent electrons on a finer mesh, with the empty bands raised by HSE06's shift. Tauc's line is fitted where α is 100,000 to 400,000 per cm. The index is at 1550 nm, from that spectrum alone. The index leaves out the defects' absorption, below the Tauc gap or under 0.25 eV in r²SCAN. A nearly gapless cell's index can be a fifth from the others'.", "check_against_measurements": {"summary": "Against measurements on chalcogenide films and glasses, this method's mean error, and its root-mean-square error in a change, were: density 3% low and 4% (32 cases, and 1 with no value); Young's modulus 14% low and 20% (32 cases); index 7% high and 11% (18 cases); dielectric constant κ 4% high and 24% (8 cases, and 2 with no value); Tauc gap 22% low and 29% (27 cases). Over amorphous materials of all sorts, they were 1% high and 2% for 50 bond lengths, and 1% high and 13% for 53 coordination numbers. Between like materials the Tauc gap did no better than predicting no change. There were too few cases to judge dielectric constant κ. No formation energy or thermal conductivity was compared.", "properties": {"density": {"bar": "met", "least_change_taken_as_resolved": "10%"}, "Young's modulus": {"bar": "missed, with an error in a change of 20%, against a bar of 13% and 44% for predicting no change", "least_change_taken_as_resolved": "22%"}, "refractive index": {"bar": "missed, with an error in a change of 11%, against a bar of 3.5% and 22% for predicting no change", "least_change_taken_as_resolved": "13%"}, "mean bond length": {"bar": "missed, with an error in a change of 2.7% among films, against a bar of 2% and 22% for predicting no change", "least_change_taken_as_resolved": "4%"}, "mean coordination number": {"bar": "missed, with an error in a change of 13% (15% among films), against a bar of 10% and 69% for predicting no change", "least_change_taken_as_resolved": "17%"}}, "failed": {"Tauc gap, between like materials": "an error in a change of 29%, against a bar of 9% and 24% for predicting no change"}}, "atoms_in_the_cell": {"As": 38, "Si": 28, "Te": 31}, "density_g_per_cm3": 4.516, "youngs_modulus_gpa": 32.222, "mean_coordination": 2.99, "mean_bond_length_angstrom": 2.489, "formation_energy_ev_per_atom": 0.05, "bulk_modulus_gpa": 23.014, "shear_modulus_gpa": 12.72, "failures": [], "structure_from_the_learned_potential": {"cubic_cell_side_angstrom": 14.052, "positions_angstrom": {"As": [[4.96, 0.285, 1.036], [7.306, 12.314, 7.508], [13.217, 2.672, 9.164], [3.557, 5.756, 9.048], [1.165, 13.735, 0.589], [8.89, 9.258, 6.342], [1.452, 2.148, 0.358], [10.983, 1.865, 6.086], [5.489, 7.238, 5.541], [11.058, 5.385, 4.373], [4.232, 8.694, 11.246], [11.722, 9.741, 0.869], [10.858, 11.838, 8.977], [4.527, 3.169, 12.103], [2.523, 6.895, 11.816], [10.491, 7.772, 7.617], [6.501, 1.485, 2.661], [7.085, 10.975, 9.584], [2.094, 9.251, 7.172], [2.826, 13.077, 12.965], [7.809, 2.004, 13.578], [0.615, 8.002, 10.477], [7.303, 1.634, 6.136], [2.982, 7.323, 3.694], [4.052, 9.387, 2.701], [10.44, 0.229, 8.879], [2.504, 10.203, 10.282], [13.816, 3.015, 3.444], [4.503, 4.254, 0.234], [9.309, 7.073, 0.701], [8.77, 0.395, 2.67], [5.163, 8.969, 7.272], [8.702, 2.541, 11.306], [5.925, 13.845, 11.09], [6.925, 1.673, 9.803], [1.876, 0.288, 11.11], [13.602, 6.914, 5.437], [10.262, 3.606, 1.159]], "Si": [[6.914, 4.15, 0.358], [3.646, 2.272, 1.314], [2.284, 2.342, 12.163], [4.986, 7.612, 9.221], [9.841, 5.784, 6.373], [12.034, 10.173, 4.687], [12.443, 3.554, 5.315], [9.116, 1.897, 4.553], [5.655, 1.25, 12.97], [2.495, 1.199, 4.979], [0.029, 3.683, 7.15], [8.117, 0.403, 8.131], [9.731, 9.166, 13.663], [6.26, 0.096, 4.587], [0.174, 5.977, 7.553], [9.277, 11.087, 10.56], [13.119, 13.335, 13.467], [7.351, 9.118, 8.14], [1.328, 8.437, 5.046], [9.38, 3.962, 3.375], [2.491, 7.715, 0.006], [3.862, 0.122, 9.882], [1.637, 11.182, 12.256], [1.784, 2.033, 7.059], [1.812, 7.27, 8.523], [9.519, 11.456, 7.052], [10.055, 0.587, 11.207], [12.361, 8.65, 6.424]], "Te": [[9.113, 12.658, 12.522], [10.366, 8.907, 11.229], [10.084, 3.665, 7.821], [7.803, 5.983, 12.901], [6.41, 9.209, 3.854], [3.587, 3.094, 3.73], [4.907, 8.035, 0.635], [10.361, 9.219, 3.042], [0.34, 10.468, 3.829], [1.243, 9.862, 0.283], [7.332, 5.433, 6.257], [13.753, 10.072, 7.985], [3.957, 13.185, 5.129], [7.43, 7.11, 9.656], [11.61, 5.759, 0.515], [7.693, 12.269, 3.752], [7.164, 5.034, 2.775], [3.988, 2.175, 8.364], [11.222, 12.455, 5.426], [0.165, 0.441, 8.19], [13.325, 11.71, 11.561], [11.716, 12.347, 1.313], [1.293, 6.426, 1.81], [12.127, 1.398, 12.424], [0.851, 3.945, 10.862], [12.659, 6.282, 9.566], [3.571, 5.251, 6.512], [3.464, 12.04, 8.575], [7.591, 10.226, 0.019], [11.975, 1.861, 2.007], [0.259, 0.496, 4.045]]}}, "structure_relaxed_by_dft": {"cubic_cell_side_angstrom": 14.079, "positions_angstrom": {"As": [[5.074, 0.206, 1.027], [7.266, 12.342, 7.506], [13.247, 2.758, 9.217], [3.501, 5.712, 9.029], [1.231, 13.72, 0.597], [8.873, 9.25, 6.352], [1.56, 2.1, 0.393], [11.066, 1.864, 6.122], [5.524, 7.153, 5.532], [11.059, 5.421, 4.461], [4.264, 8.723, 11.205], [11.464, 9.88, 0.84], [10.822, 11.765, 9.002], [4.571, 3.165, 12.148], [2.604, 6.883, 11.796], [10.496, 7.81, 7.674], [6.592, 1.47, 2.658], [7.018, 10.975, 9.569], [2.061, 9.326, 7.167], [2.897, 13.068, 12.984], [7.87, 1.973, 13.596], [0.6, 8.01, 10.478], [7.318, 1.627, 6.147], [3.094, 7.505, 3.75], [4.206, 9.529, 2.656], [10.424, 0.12, 8.925], [2.517, 10.23, 10.241], [13.889, 3.182, 3.475], [4.552, 4.204, 0.272], [9.033, 7.158, 0.857], [8.889, 0.421, 2.728], [5.115, 8.898, 7.243], [8.738, 2.508, 11.324], [5.94, 13.876, 11.085], [6.93, 1.698, 9.807], [1.878, 0.271, 11.174], [13.661, 6.961, 5.352], [10.258, 3.744, 1.195]], "Si": [[6.951, 4.084, 0.395], [3.753, 2.19, 1.328], [2.332, 2.322, 12.215], [4.947, 7.564, 9.208], [9.845, 5.779, 6.462], [12.0, 10.196, 4.722], [12.475, 3.587, 5.338], [9.161, 1.891, 4.636], [5.702, 1.228, 12.984], [2.483, 1.17, 4.95], [0.059, 3.69, 7.155], [8.12, 0.371, 8.148], [9.401, 9.232, 13.746], [6.296, 0.061, 4.57], [0.22, 5.997, 7.45], [9.198, 11.037, 10.537], [13.171, 13.328, 13.514], [7.306, 9.114, 8.142], [1.312, 8.551, 5.033], [9.431, 3.95, 3.471], [2.658, 7.744, 14.004], [3.853, 0.148, 9.908], [1.713, 11.19, 12.251], [1.766, 1.991, 7.036], [1.803, 7.304, 8.497], [9.479, 11.458, 7.057], [10.006, 0.497, 11.241], [12.367, 8.627, 6.421]], "Te": [[9.163, 12.553, 12.564], [10.216, 8.858, 11.379], [10.201, 3.65, 7.903], [7.777, 5.931, 12.957], [6.443, 9.38, 4.032], [3.686, 3.028, 3.747], [5.177, 7.967, 0.741], [10.235, 9.351, 3.089], [0.243, 10.516, 3.77], [1.404, 9.854, 0.292], [7.353, 5.334, 6.361], [13.751, 10.084, 8.023], [3.954, 13.173, 5.017], [7.405, 7.149, 9.7], [11.435, 6.075, 0.694], [7.776, 12.278, 3.703], [7.2, 4.979, 2.813], [3.992, 2.144, 8.305], [11.266, 12.477, 5.516], [0.118, 0.483, 8.231], [13.355, 11.621, 11.678], [11.691, 12.475, 1.345], [1.695, 6.326, 1.768], [12.108, 1.305, 12.408], [0.844, 3.973, 11.015], [12.749, 6.286, 9.523], [3.514, 5.287, 6.448], [3.504, 12.102, 8.568], [7.108, 10.282, 13.88], [12.288, 2.242, 1.607], [0.209, 0.633, 3.939]]}}, "run_times": ["melt and quench on a learned NEP in LAMMPS, and an anneal on PET-MAD-S 1.6, 6 runs (97 to 103 atoms): 677 to 1,319 s each on 4 vCPUs (AMD EPYC, Intel Xeon).", "r²SCAN+rVV10 relaxation in VASP, 6 runs (97 to 103 atoms): 305 to 1,207 s each on 16 vCPUs (AMD EPYC, Intel Xeon).", "r²SCAN response to a field in VASP, 4 runs (97 to 103 atoms): 1,590 to 3,509 s each on 16 vCPUs (AMD EPYC, Intel Xeon).", "r²SCAN+rVV10 force constants in VASP, 4 runs (97 to 103 atoms): 639 to 977 s each on 16 vCPUs (AMD EPYC).", "r²SCAN+rVV10 elastic constants in VASP, 6 runs (97 to 103 atoms): 695 to 2,037 s each on 16 vCPUs (AMD EPYC).", "HSE06 levels in VASP, 4 runs (97 to 103 atoms): 140 to 299 s each on 16 vCPUs (AMD EPYC).", "r²SCAN optical spectrum in VASP, 4 runs (97 to 103 atoms): 377 to 883 s each on 16 vCPUs (AMD EPYC, Intel Xeon)."]}